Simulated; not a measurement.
{"formula": "Li6TlIrO6", "space_group": "R-3m", "property": "Mössbauer parameters", "of": {"nucleus": "193Ir"}, "method": {"name": "r²SCAN", "program": "dft", "known_error": "These runs use the DFT code's usual PAW data, as the ground state did."}, "notes": ["The hyperfine field rests on the calculated magnetic order, leaves out its orbital and dipolar parts, which can be as large, and isn't given as a value. It has hardly been tested at this nucleus, and may be several times off.", "Spin–orbit coupling is left out, which can move the gradients at and beside Tl and Ir. In our tests it moved some heavy elements' by next to nothing, and Bi's in Bi₂Se₃ by over half.", "The gradients are those of the magnetic state, whose order, uneven filling of the orbitals or slight distortion can give a site a gradient or an asymmetry that the structure's symmetry forbids.", "The gradient at Ir depends on how its open d shell is filled, which spin–orbit coupling, left out here, can change. In our tests on four salts of Fe with nearly degenerate d orbitals, the splittings were mostly 1.6 to 3 times too large.", "The remaining notes are on the crystal's structure and ground state.", "The magnetic orders were compared without spin–orbit coupling, which is strong on Ir, and can change which is lowest.", "r²SCAN can choose the wrong magnetic order, or give one to a crystal that really has none."], "caution": "The crystal's structure or ground state is in some doubt; see the notes after the results.", "structure": {"cell": {"a": 8.204, "c": 7.175}, "sites": [["Li", "18f", 0.3403, 0, 0], ["Tl", "3b", 0, 0, 0.5], ["Ir", "3a", 0, 0, 0], ["O", "18h", 0.1167, 0.8833, 0.1556]], "relaxed_in": "r²SCAN", "starting_structure": "a calculated one, made by putting other elements into a structure from the Materials Project or the Crystallography Open Database and relaxing it with the learned potential PET-OMat"}, "values": {"sites": {"Ir": {"isomer_shift_mm_per_s": -0.16, "quadrupole_splitting_mm_per_s": 4.51, "Vzz_1e21_V_per_m2": 28.9, "asymmetry": 0.29, "Vzz_axis": "at 21° to its shortest bond (to O)", "contact_hyperfine_field_T": null}}}, "ground_state": {"method": "r²SCAN", "program": "dft", "energy_above_hull_meV_per_atom": 32, "magnetic_order": "antiferromagnetic"}, "notes_on_the_results": {"notes": ["The parameters are for atoms at rest. Velocities are for the γ ray of 73 keV. The splitting has the sign of eQVzz, for the ground level's tabulated quadrupole moment Q of +751 mb (Stone, IAEA, INDC(NDS)-0833, 2021).", "At Ir the calculation gives a contact hyperfine field of size 61.7 T.", "By Löwdin's projections in the DFT code, Ir's d orbitals hold 6.76 electrons, and dxy + dx²−y² − (dxz + dyz)/2 − dz² is +0.47, with z along the axis of Vzz. These counts move charge from anions to cations, so they compare only between sites with like neighbours, and to about 0.03 electron. A positive imbalance makes Vzz more positive, but uneven p orbitals, which aren't counted, often outweigh it.", "The isomer shift is against Ir metal, from the density at the nucleus by a straight line that is fitted to the measured shifts of 7 sites. So few sites make the known error itself unsure, and five of them are complex ions, which we calculated in salts of our own choice.", "The remaining notes are on the crystal's structure and ground state.", "A distortion to a lower symmetry strains the crystal by up to 1.0% and shifts atoms by up to 0.03 Å, which is averaged out in the structure that is given.", "Without a U, the gap in r²SCAN of a compound with moments on an open d shell can be several times too narrow."]}, "run_times": {"this_property": ["r²SCAN single point with electric field gradients (28 atoms, 168 k-points, spin-polarised): 29 s on 16 vCPUs (Intel Xeon).", "r²SCAN single point (28 atoms, 168 k-points, spin-polarised): 41 s on 16 vCPUs (Intel Xeon).", "Together these used 19 vCPU-minutes."]}}